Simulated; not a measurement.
{"formula": "Sc6RuIn2", "space_group": "P-62m", "property": "Mössbauer parameters", "of": {"nucleus": "99Ru"}, "method": {"name": "r²SCAN", "program": "dft", "known_error": "In our tests its isomer shifts missed 11 measured ones by 0.06 mm/s on average, of a range of 1.9."}, "notes": ["The parameters are for atoms at rest. Velocities are for the γ ray of 89.4 keV. The coupling is eQVzz, for the excited level's tabulated quadrupole moment Q of +231 mb (Stone, IAEA, INDC(NDS)-0833, 2021).", "The hyperfine field rests on the calculated magnetic order, leaves out its orbital and dipolar parts, which can be as large, and isn't given as a value. In our tests on two oxides, with parallel spins, it was 0.9 and 2.9 times the measured one.", "The isomer shift is against Ru metal, from the density at the nucleus by a straight line that is fitted to the measured shifts of 11 sites. Four of those are complex ions, which we calculated in salts of our own choice. We haven't compared this nucleus's calculated couplings with measured ones.", "Spin–orbit coupling is left out, which can move the gradients at and beside In. In our tests it moved some heavy elements' by next to nothing, and Bi's in Bi₂Se₃ by over half.", "The gradients are those of the magnetic state, whose order, uneven filling of the orbitals or slight distortion can give a site a gradient or an asymmetry that the structure's symmetry forbids."], "caution": "The crystal's structure or ground state is in some doubt; see the notes after the results.", "values": {"sites": {"Ru": {"isomer_shift_mm_per_s": 0.23, "quadrupole_coupling_mm_per_s": 0.87, "Vzz_1e21_V_per_m2": 11.2, "asymmetry": 0, "Vzz_axis": "along c", "contact_hyperfine_field_T": null}}}, "structure": {"cell": {"a": 8.111, "c": 3.57}, "sites": [["Sc", "3f", 0.3879, 0, 0], ["Sc", "3g", 0.7584, 0, 0.5], ["Ru", "1a", 0, 0, 0], ["In", "2d", "1/3", "2/3", 0.5]], "relaxed_in": "r²SCAN", "starting_structure": "a calculated one from the Alexandria database"}, "ground_state": {"method": "r²SCAN", "program": "dft", "energy_above_hull_meV_per_atom": 41, "magnetic_order": "ferromagnetic"}, "notes_on_the_results": {"notes": ["At Ru the calculation gives a contact hyperfine field of −0.6 T, counted as positive along the crystal's net spin moment.", "By Löwdin's projections, Ru's d orbitals hold 7.61 electrons, and dxy + dx²−y² − (dxz + dyz)/2 − dz² is −0.03, with z along the axis of Vzz. These counts move charge from anions to cations, so they compare only between sites with like neighbours, and to about 0.03 electron. A positive imbalance makes Vzz more positive, but uneven p orbitals, which aren't counted, often outweigh it.", "The remaining notes are on the crystal's structure and ground state.", "DFT often gives a metal weak moments that the real one lacks, so this one's may not be real."]}, "run_times": {"this_property": ["r²SCAN single point with electric field gradients, 2 runs (9 atoms, spin-polarised): 79 s (1,152 k-points) and 2.2 min (2,300 k-points) on 16 vCPUs (AMD EPYC).", "r²SCAN single point (9 atoms, 504 k-points, spin-polarised): 2.9 min on 4 vCPUs (AMD EPYC).", "Together these used 68 vCPU-minutes."]}}